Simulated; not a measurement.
{"formula": "InICl2", "space_group": "P-1", "property": "electric field gradients and quadrupole couplings", "method": {"name": "r²SCAN+rVV10", "program": "dft", "known_error": "In our tests on 74 crystals, 83 quadrupole couplings of various elements lay typically 10% from the measured ones, and within 25% four times in five, though small ones can be far off."}, "notes": ["The gradients are for atoms at rest. Vzz is the tensor's principal value of largest size. A coupling is the size of eQVzz/h, for the isotope's tabulated quadrupole moment Q (Stone, IAEA, INDC(NDS)-0833, 2021). A site's number counts its element's sites in the structure's order.", "Spin–orbit coupling is left out, which can move the gradients at and beside In and I. In our tests it moved some heavy elements' by next to nothing, and Bi's in Bi₂Se₃ by over half.", "The remaining notes are on the crystal's structure and ground state.", "The gap of a halide in r²SCAN+rVV10 is typically 25 to 35% too narrow, by our tests.", "With spin–orbit coupling a gap in r²SCAN+rVV10 is usually too narrow, so it needn't be nearer the real one than the gap without."], "values": {"sites": {"In": {"Vzz_1e21_V_per_m2": 0.93, "asymmetry": 0.29, "isotope": "115In", "quadrupole_coupling_size_MHz": 17.4, "highest_NQR_line_MHz": 2.88}, "I": {"Vzz_1e21_V_per_m2": -47.5, "asymmetry": 0.33, "isotope": "127I", "quadrupole_coupling_size_MHz": 791, "highest_NQR_line_MHz": 232}, "Cl1": {"Vzz_1e21_V_per_m2": -12.1, "asymmetry": 0.5, "Vzz_axis": "at 90° to its shortest bond (to In)", "isotope": "35Cl", "quadrupole_coupling_size_MHz": 23.9, "highest_NQR_line_MHz": 12.4}, "Cl2": {"Vzz_1e21_V_per_m2": -12.0, "asymmetry": 0.49, "Vzz_axis": "at 90° to its shortest bond (to In)", "isotope": "35Cl", "quadrupole_coupling_size_MHz": 23.8, "highest_NQR_line_MHz": 12.4}}}, "structure": {"cell": {"a": 6.438, "b": 6.844, "c": 7.553, "alpha": 62.76, "beta": 65.23, "gamma": 62.14}, "sites": [["In", "2i", 0.1676, 0.1652, -0.0004], ["I", "2i", 0.2507, 0.5984, 0.7362], ["Cl", "2i", 0.0703, 0.7871, 0.2242], ["Cl", "2i", 0.4427, 0.0539, 0.2199]], "relaxed_in": "r²SCAN+rVV10", "starting_structure": "a calculated one from the Open Quantum Materials Database"}, "ground_state": {"method": "r²SCAN+rVV10", "program": "dft", "energy_above_hull_meV_per_atom": 9, "magnetic_order": "none"}, "notes_on_the_results": {"notes": ["By Löwdin's projections, Cl1's p orbital along the axis of Vzz holds 1.94 electrons, and the two across it 1.73 each on average; Cl2's p orbital along the axis of Vzz holds 1.94 electrons, and the two across it 1.73 each on average. These counts move charge from anions to cations, so they compare only between sites with like neighbours, and to about 0.03 electron. In our tests such counts followed large changes of a gradient, but not always those of about 10%."]}, "run_times": {"this_property": ["r²SCAN+rVV10 single point with electric field gradients (8 atoms, 180 k-points): 10 s on 16 vCPUs (Intel Xeon).", "r²SCAN+rVV10 single point (8 atoms, 180 k-points): 13 s on 16 vCPUs (Intel Xeon).", "Together these used 6.1 vCPU-minutes."]}}